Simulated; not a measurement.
{"formula": "Cs2GaH5", "space_group": "I4mm", "property": "relaxed structure and formation energy", "method": {"name": "r²SCAN", "program": "dft", "known_error": "On compounds other than oxides and halides in our tests, it missed measured formation enthalpies by 0.06 eV per atom and volumes by 1.6% on average. Its competing phases and elements may have used any of our builds. Put on one zero, their energies agreed within 0.13 meV per atom in nine of ten, but about one magnetic run in fifty ended in another state."}, "notes": ["A learned potential took the relaxation's first steps, and DFT finished it. No distortion of lower symmetry was looked for, except any that an order of spins or orbitals brings, so the crystal may be unstable against one.", "The hull is built from a list of measured and predicted phases of these elements, in the same method. Most of those were relaxed by a learned potential and then loosely by DFT, which in a few left the potential's cell as it was.", "The formation energy leaves out zero-point energy, which matters with so much hydrogen.", "A label such as H1 counts that element's sites, in the structure's order.", "The formation energy is relative to bcc Cs, α-Ga and H₂ molecules.", "Our list of phases has no other structure of this formula, so none was compared.", "The gap in r²SCAN is typically 20 to 30% too narrow, by our tests."], "values": {"formation_energy_eV_per_atom": -0.222, "energy_above_hull_meV_per_atom": 51, "cohesive_energy_eV_per_atom": 2.21, "band_gap_eV": 2.13, "gap_is_direct": true, "least_direct_gap_eV": 2.13, "density_g_per_cm3": 3.35, "volume_Å3_per_atom": 21.09, "magnetic_order": "none", "dimensions_of_bonding": 3, "is_polar": true, "nearest_neighbours_Å": {"Ga–H": 1.61, "Cs–H": 3.04}, "neighbours": {"Cs": "10 H (4 at 3.04, 4 at 3.18 and 2 at 3.22 Å)", "Ga": "5 H (1 at 1.61 and 4 at 1.72 Å) [GaH₅ square pyramid]", "H1": "1 Ga at 1.61 Å and 4 Cs at 3.22 Å", "H2": "1 Ga at 1.72 Å and 4 Cs (2 at 3.04 and 2 at 3.18 Å)"}, "shortest_distances_of_other_pairs_Å": {"Cs–Ga": 3.67}, "lowest_mixture_of_other_formulas": [{"formula": "CsGaH4", "space_group": "Pnma", "share_of_atoms": 0.75, "formation_energy_eV_per_atom": -0.278, "structure_is_from": "the Materials Project"}, {"formula": "CsH", "space_group": "Fm-3m", "share_of_atoms": 0.25, "formation_energy_eV_per_atom": -0.26, "structure_is_from": "the Materials Project"}], "energy_above_that_mixture_meV_per_atom": 51}, "structure": {"cell": {"a": 6.433, "c": 8.155}, "sites": [["Cs", "4b", 0, 0.5, 0], ["Ga", "2a", 0, 0, 0.2176], ["H", "2a", 0, 0, 0.0203], ["H", "8c", 0.185, 0.185, 0.263]], "relaxed_in": "r²SCAN", "before_relaxation": {"source": "a calculated one from the Alexandria database", "space_group": "I4mm", "cell": {"a": 6.421, "c": 8.187}, "sites": [["Cs", "4b", 0, 0.5, 0], ["Ga", "2a", 0, 0, 0.219], ["H", "2a", 0, 0, 0.0208], ["H", "8c", 0.1872, 0.1872, 0.2648]]}}, "notes_on_the_results": {"notes": ["No moments survive from a start with parallel spins.", "The band gap is direct, at the zone-boundary point k = (0, 0, 1). Here k is in the reciprocal axes of the conventional cell."]}, "run_times": {"relaxation_and_ground_state": ["The learned potential PET-MAD, first guess at the structure, which DFT may not use (8 atoms): 16 s on 4 vCPUs (AMD EPYC).", "r²SCAN single point, 2 runs (8 atoms): 6 s (6×6×6 k-mesh) and 8 s (75 k-points, spin-polarised) on 4 vCPUs (Intel Xeon).", "r²SCAN relaxation (8 atoms, 75 k-points, 6 steps): 17 s on 4 vCPUs (Intel Xeon).", "r²SCAN single point with band energies, 3 runs (8 atoms, 75 k-points): from 9 s (bands at 11 k-points) to 15 s (bands at 59 k-points) on 4 vCPUs (Intel Xeon), summing to 33 s.", "Together these used 5.3 vCPU-minutes."]}}